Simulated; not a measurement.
{"formula": "Ag2O", "space_group": "Pn-3m", "property": "phonon spectrum", "method": {"name": "harmonic phonons by finite displacements in r²SCAN", "program": "Our DFT code for the forces and phonopy 4.13 for the interpolation, with our own scripts for the force constants and sums", "known_error": "In our tests of r²SCAN, 11 of 136 crystals with a measured structure had an imaginary mode, and in 7 crystals whose lowest mode was at 20i to 73i cm⁻¹, VASP's lay within 9 cm⁻¹ of it."}, "notes": ["The zone's boundary is listed only where a wave doubles the cell.", "A negative frequency is an imaginary one.", "Wavevectors q are in the reciprocal axes of the conventional cell.", "The remaining notes are on the crystal's structure and ground state.", "r²SCAN puts Cu's and Ag's filled d levels too high, so such a compound's gap is typically 0.8 to 1.5 eV too narrow, and can close."], "caution": "Some of these results are doubtful; see the notes after them.", "structure": {"origin_choice": 2, "cell": {"a": 4.757}, "sites": [["Ag", "4b", 0, 0, 0], ["O", "2a", 0.25, 0.25, 0.25]], "relaxed_in": "r²SCAN", "starting_structure": "a measured one from the Crystallography Open Database"}, "values": {"has_imaginary_modes": null, "highest_frequency_cm-1": 550, "optical_frequencies_at_gamma_cm-1": [45, 45, 45, 64, 64, 94, 94, 94, 255, 436, 436, 436, 549, 549, 549], "frequencies_at_zone_boundary_cm-1": {"X": [-6, -6, 49, 49, 54, 54, 64, 64, 65, 65, 171, 171, 466, 466, 516, 516, 530, 530], "M": [8, 8, 54, 54, 56, 56, 61, 61, 62, 62, 173, 173, 480, 480, 505, 505, 529, 529], "R": [31, 31, 31, 50, 50, 50, 74, 74, 89, 89, 89, 257, 453, 453, 453, 550, 550, 550]}, "dispersion_cm-1": {"(ζ, 0, 0)": {"ζ = 0": [0, 0, 0, 45, 45, 45, 64, 64, 94, 94, 94, 255, 436, 436, 436, 549, 549, 549], "ζ = 1/8*": [1, 1, 29, 45, 45, 46, 63, 64, 91, 91, 99, 247, 440, 440, 445, 547, 547, 548], "ζ = 1/4*": [-2, -2, 46, 46, 48, 50, 61, 65, 82, 82, 116, 227, 449, 449, 466, 542, 542, 544], "ζ = 3/8*": [-5, -5, 48, 48, 51, 58, 60, 65, 71, 71, 141, 201, 460, 460, 492, 534, 535, 535], "ζ = 1/2": [-6, -6, 49, 49, 54, 54, 64, 64, 65, 65, 171, 171, 466, 466, 516, 516, 530, 530]}, "(ζ, ζ, 0)": {"ζ = 0": [0, 0, 0, 45, 45, 45, 64, 64, 94, 94, 94, 255, 436, 436, 436, 549, 549, 549], "ζ = 1/8*": [3, 8, 38, 46, 46, 47, 63, 64, 88, 92, 100, 241, 443, 443, 452, 546, 546, 547], "ζ = 1/4*": [11, 13, 48, 48, 48, 57, 57, 64, 74, 85, 125, 212, 460, 461, 482, 535, 537, 540], "ζ = 3/8*": [12, 16, 48, 52, 53, 53, 57, 63, 66, 73, 158, 186, 474, 476, 502, 514, 529, 532], "ζ = 1/2": [8, 8, 54, 54, 56, 56, 61, 61, 62, 62, 173, 173, 480, 480, 505, 505, 529, 529]}, "(ζ, ζ, ζ)": {"ζ = 0": [0, 0, 0, 45, 45, 45, 64, 64, 94, 94, 94, 255, 436, 436, 436, 549, 549, 549], "ζ = 1/8*": [8, 8, 44, 45, 47, 47, 63, 63, 90, 90, 100, 236, 446, 446, 459, 545, 545, 545], "ζ = 1/4": [16, 16, 47, 53, 56, 56, 59, 59, 83, 83, 112, 217, 459, 459, 503, 521, 540, 540], "ζ = 3/8*": [27, 27, 42, 49, 52, 52, 70, 70, 84, 84, 101, 237, 457, 457, 478, 538, 546, 546], "ζ = 1/2": [31, 31, 31, 50, 50, 50, 74, 74, 89, 89, 89, 257, 453, 453, 453, 550, 550, 550]}}, "density_of_states": {"bin_width_cm-1": 40, "percent_of_modes": [11, 41, 5, 4, 2, 3, 0, 0, 0, 0, 0, 12, 6, 15], "percent_imaginary": 0.1}, "mean_frequency_cm-1": null, "zero_point_energy_meV_per_atom": null, "vibrational_entropy_J_per_K_mol_atoms": null, "isochoric_heat_capacity_J_per_K_mol_atoms": null}, "measured": ["The measured heat capacity is 21.97 J/(K·mol of atoms), at 298 K (quoted by the CRC Handbook of Chemistry and Physics, 2000).", "The measured standard entropy is 40.43 J/(K·mol of atoms), at 298 K (quoted by the CRC Handbook of Chemistry and Physics, 2000).", "The measured highest infrared-active phonon that isn't an LO mode is 540 cm⁻¹, at 300 K, by infrared absorption, on a powder in polyethylene (Lan et al., arXiv:1402.3603, 2014).", "A measured heat capacity is at constant pressure, and so tends to lie above one at constant volume. It also includes any share of the spins and of the conduction electrons.", "A measured entropy includes any share of the spins and of the conduction electrons, and what expansion adds, which a value at a fixed volume leaves out.", "A measured frequency includes anharmonicity, which a harmonic one leaves out, and a mode that the measurement doesn't see can lie higher.", "Measured: highest zone-centre phonon 540 cm⁻¹ (powder, 300 K, far-infrared absorption)."], "ground_state": {"method": "r²SCAN", "program": "our DFT code", "energy_above_hull_meV_per_atom": 0, "magnetic_order": "none"}, "notes_on_the_results": {"notes": ["The force constants are from frozen waves at 5 distinct wavevectors, on a superlattice that is at least 13 Å across. The softest waves were calculated again with more k-points. One more wave was calculated, where the interpolation was imaginary.", "With so small a gap the electrons are smeared by 0.15 eV, as a metal's are, which can put some of them across it.", "The band gap in r²SCAN is too small for Born charges, so the LO–TO splitting is left out near Γ, and the top of each band of modes may be too low. So may the highest frequency, and any gap between the bands may be too wide or not be real.", "It isn't settled whether any mode is imaginary. The lowest calculated mode is 6i cm⁻¹ at q = (2/5, 0, 0). That mode's stiffness is within the calculation's noise of zero. It has 90% of its kinetic energy on Ag and 10% on O, and moves the atoms mostly across the wavevector. O moves furthest.", "The sums over the modes don't count as values, since they need every mode to be real, which is in doubt. With every imaginary mode, which is 0.1% of all, taken as a real one of the same size, the sums over the zone give a mean frequency of 215 cm⁻¹, a zero-point energy of 40.0 meV per atom, and at 298 K an entropy of 41.8 and a heat capacity of 21.6 J/(K·mol of atoms). The lowest gap in the spectrum runs from 257 to 436 cm⁻¹.", "The dispersion's lines are in the reciprocal axes of the conventional cell, and run from Γ up to the wave that doubles the primitive cell. A point with * is interpolated, which is least sure for the lowest branches, and can make a real mode imaginary. Here the interpolation may well make the lowest modes too soft. Without the LO–TO splitting, its longitudinal modes may be too low at ζ = 0, and any interpolated point is less sure."]}, "run_times": {"this_property": ["Our DFT code, r²SCAN single point, 3 runs (6 atoms): from 10 s (1,024 k-points) to 16 s (3,456 k-points) on 4 vCPUs (AMD EPYC), summing to 40 s.", "Our DFT code, r²SCAN single point, 16 runs: from 19 s (6 atoms, 1,024 k-points) to 3.1 min (30 atoms, 256 k-points) on 16 vCPUs (AMD EPYC), summing to 27 min.", "phonopy, phonon spectrum and thermal properties from given force constants (6 atoms): 2 s on 4 vCPUs (AMD EPYC).", "phonopy, phonon density of states from given force constants (6 atoms): 2 s on 4 vCPUs (AMD EPYC).", "phonopy, phonon dispersion from given force constants (6 atoms): 2 s on 4 vCPUs (AMD EPYC).", "Together these used 7.2 vCPU-hours."]}}